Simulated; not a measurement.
{"series": "Decomposition of IrH(L)4 in the gas", "what_changes": "the ligand L", "about": "These values are gathered from the members' own records, and the series may have further members that aren't given here. A pair of members is compared in the methods that have both. The methods disagree on it if two put it in opposite orders, each by more than any stated margin, and it's otherwise too close to tell if one is within that margin. Signs are counted likewise. A percentage is null where the mean size is within the margin. Agreement between methods doesn't show that they're right.", "quantities": [{"quantity": "log10 of the forward rate per second of the first step of decomposition, or of a ceiling on it, at 300 °C", "methods_and_checks": ["Single points in Gaussian bases in the DFT code, on PBE0-D3(BJ) structures, for the single steps that a search with the learned potential OrbMol-v2 found likeliest. Saddles have transition-state theory's rates, and bonds that break without one a ceiling, from rejoining at every collision. The rates are for 10 Pa of the vapour in 100 Pa of N2, and are forward ones alone, so less is lost where the products rejoin. Surfaces, chains and routes of several steps aren't counted, and can be far faster. Against 5 measured rates of silanes' and aluminium alkyls' eliminations at high pressure, the rates were off by a mean factor of 18.1 in ωB97M-V, 19.8 in PBE0-D3(BJ) and 86.0 in r²SCAN-D4. As free-energy barriers, in ωB97M-V, 8 differences between them of over 0.2 eV (0.68 on average) were 29% off, and 100% had the right sign. So ωB97M-V missed our pass mark (tenfold, with differences under 50% off and 85% right in sign). No transition metal's rate was checked, nor the slowing at low pressure."], "members": [{"member": "IrH(CO)4", "note": "In ωB97M-V at 300 °C the fastest is IrH(CO)4 → IrH(CO)3 + CO, which has only a ceiling. It's for single molecules, with no oligomer counted.", "ωB97M-V": 5.4, "PBE0-D3(BJ)": 4.6, "r²SCAN-D4": 4.2, "ωB97M(2)": 5.0, "CCSD(T)": 5.6}, {"member": "IrH(PF3)4", "note": "In ωB97M-V at 300 °C the fastest is IrH(PF3)4 → IrH(PF3)3 + PF3, which has only a ceiling. It's for single molecules, with no oligomer counted.", "ωB97M-V": 4.7, "PBE0-D3(BJ)": 4.0, "r²SCAN-D4": 4.0, "ωB97M(2)": 4.2, "CCSD(T)": 5.4}], "agreement": {"margin": 0.5, "all methods": {"on_each_member's_sign": {"agree": 2, "disagree": 0}, "on_each_pair's_order": {"agree": 0, "disagree": 0, "too_close_to_tell": 1}}, "PBE0-D3(BJ) against ωB97M-V": {"on_each_member's_sign": {"agree": 2, "disagree": 0}, "on_each_pair's_order": {"agree": 1, "disagree": 0}, "mean_difference": -0.75, "mean_absolute_difference_as_percent_of_the_mean_size": 14.9, "mean_absolute_difference_in_changes_between_members_as_percent_of_their_mean_size": 14.3}, "r²SCAN-D4 against ωB97M-V": {"on_each_member's_sign": {"agree": 2, "disagree": 0}, "on_each_pair's_order": {"agree": 0, "disagree": 0, "too_close_to_tell": 1}, "mean_difference": -0.95, "mean_absolute_difference_as_percent_of_the_mean_size": 18.8, "mean_absolute_difference_in_changes_between_members_as_percent_of_their_mean_size": 71.4}, "ωB97M(2) against ωB97M-V": {"on_each_member's_sign": {"agree": 2, "disagree": 0}, "on_each_pair's_order": {"agree": 1, "disagree": 0}, "mean_difference": -0.45, "mean_absolute_difference_as_percent_of_the_mean_size": 8.9, "mean_absolute_difference_in_changes_between_members_as_percent_of_their_mean_size": 14.3}, "CCSD(T) against ωB97M-V": {"on_each_member's_sign": {"agree": 2, "disagree": 0}, "on_each_pair's_order": {"agree": 0, "disagree": 0, "too_close_to_tell": 1}, "mean_difference": 0.45, "mean_absolute_difference_as_percent_of_the_mean_size": 8.9, "mean_absolute_difference_in_changes_between_members_as_percent_of_their_mean_size": 71.4}}}]}